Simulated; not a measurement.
{"formula": "TiP2O6F2", "space_group": "P-3m1", "property": "Raman spectrum", "method": {"name": "harmonic modes at Γ, from force constants by displacements in r²SCAN+rVV10, and Born charges and Raman tensors by perturbation theory in r²SCAN, with Placzek's formula for a powder's areas at 532 nm and 300 K, off resonance", "program": "The DFT code, with our own scripts for the modes, their symmetries and their areas", "known_error": "In our tests on 40 insulators, half of 110 measured Raman lines were met within 1.4%, and nine in ten within 7%; none of those crystals had an imaginary mode at Γ."}, "notes": ["Strongest means of largest area. Widths aren't calculated, and a narrow line may stand taller.", "A mode whose frequency is imaginary or zero has no Raman strength.", "Only a few kinds of bond are examined in naming a mode's motion, so it may also stretch others.", "A negative frequency is an imaginary one.", "The remaining notes are on the crystal's structure and ground state.", "The gap in r²SCAN+rVV10 is typically 20 to 30% too narrow, by our tests."], "caution": "Some of these results are doubtful; see the notes after them.", "structure": {"cell": {"a": 5.239, "c": 5.78}, "sites": [["Ti", "1a", 0, 0, 0], ["P", "2d", "1/3", "2/3", 0.2616], ["O", "6i", 0.173, 0.827, 0.1934], ["F", "2d", "1/3", "2/3", 0.5293]], "relaxed_in": "r²SCAN+rVV10", "starting_structure": "a calculated one, made by putting other elements into a structure from the Materials Project or the Crystallography Open Database and relaxing it with the learned potential PET-OMat"}, "values": {"lines_allowed_by_symmetry": 9, "strongest_line_cm-1": null, "strongest_line_percent_of_area": null, "strongest_line_efficiency_1e-9_per_cm_per_sr": null, "total_efficiency_1e-9_per_cm_per_sr": null, "lines": [{"frequency_cm-1": -45, "symmetry": "Eg", "area_percent_of_strongest": null, "kinetic_energy_and_motion": "O 81%; turns PO₃F groups"}, {"frequency_cm-1": 201, "symmetry": "Eg", "area_percent_of_strongest": null, "kinetic_energy_and_motion": "F 71%, O 16%; shifts PO₃F groups"}, {"frequency_cm-1": 269, "symmetry": "A1g", "area_percent_of_strongest": null, "kinetic_energy_and_motion": "P 39%, O 33%, F 28%; shifts PO₃F groups"}, {"frequency_cm-1": 415, "symmetry": "Eg", "area_percent_of_strongest": null, "kinetic_energy_and_motion": "O 91%; bends PO₃F groups"}, {"frequency_cm-1": 516, "symmetry": "A1g", "area_percent_of_strongest": null, "kinetic_energy_and_motion": "O 70%, F 16%; bends PO₃F groups"}, {"frequency_cm-1": 570, "symmetry": "Eg", "area_percent_of_strongest": null, "kinetic_energy_and_motion": "O 51%, P 39%; bends PO₃F groups"}, {"frequency_cm-1": 903, "symmetry": "A1g", "area_percent_of_strongest": null, "kinetic_energy_and_motion": "F 56%, P 37%; stretches P–F"}, {"frequency_cm-1": 1070, "symmetry": "Eg", "area_percent_of_strongest": null, "kinetic_energy_and_motion": "O 61%, P 39%; stretches P–O antisymmetrically"}, {"frequency_cm-1": 1171, "symmetry": "A1g", "area_percent_of_strongest": null, "kinetic_energy_and_motion": "O 89%; stretches P–O symmetrically"}], "optical_modes_by_where_symmetry_allows_them": {"Raman": "4A1g + 5Eg", "infrared": "4A2u + 5Eu", "neither Raman nor infrared": "A1u + A2g"}, "mean_electronic_permittivity": 3.19}, "ground_state": {"method": "r²SCAN+rVV10", "program": "dft", "energy_above_hull_meV_per_atom": 0, "magnetic_order": "none"}, "notes_on_the_results": {"notes": ["By the unsettled areas, the line of largest area above 50 cm⁻¹, at 1070 cm⁻¹ and of symmetry Eg, has an efficiency of 581 × 10⁻⁹ per cm and steradian, and 63% of the area of all the lines above 50 cm⁻¹. Together, they have 927 × 10⁻⁹ per cm and steradian.", "No strongest line or area counts as a value, since the structure is unstable as calculated.", "With a least direct gap of only 2.80 eV in r²SCAN+rVV10, the Raman strengths are rough, and in our test a gap of 1.2 eV gave ZnO the wrong strongest line. They grow fast as a gap narrows, so any error in the gap shows in them, and a laser of 2.33 eV that is near the real gap, or above it, gives other strengths, by resonance.", "An imaginary frequency means that in r²SCAN+rVV10 the crystal would distort along that vibration. Moving the atoms along the vibration at 45i cm⁻¹ would lower the space group to P-3.", "An imaginary mode, A2g at 45i cm⁻¹, isn't Raman-active, and so isn't among the lines.", "Its harmonic spectrum, by frozen waves, has a mode of 47i cm⁻¹ at Γ, so the crystal may distort at 0 K, and all of this is for the undistorted structure."]}, "run_times": {"this_property": ["r²SCAN+rVV10 finite-difference Γ-point phonons with their ground state (11 atoms, 5×5×5 k-mesh): 57 s on 16 vCPUs (Intel Xeon).", "r²SCAN DFPT permittivity and Born charges with their ground state (11 atoms, 5×5×5 k-mesh, further k-points of its own for the field's response): 12 s on 16 vCPUs (AMD EPYC).", "r²SCAN DFPT Raman tensors and χ⁽²⁾ with their ground state (11 atoms, 100 k-points, 6×6×6 k-mesh for the density and further k-points of its own for the field's response): 27 s on 16 vCPUs (Intel Xeon).", "Together these used 26 vCPU-minutes."]}}